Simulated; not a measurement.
{"formula": "Sr2ZnSn2", "space_group": "C2/m", "property": "orbital make-up of the electronic states", "method": {"name": "r²SCAN, with Löwdin's projections of the states", "program": "our DFT code", "known_error": "In our tests on 61 crystals, our DFT code and VASP agreed within 0.05 eV on a centre and 1 point on a share nine times in ten, but another choice of orbitals often changes a share by 10 to 60% of itself, and typically moves a centre by 0.1 eV, or by 0.3 for an early metal's d and 0.7 for a metal's p."}, "notes": ["Our DFT code projects the states on free atoms' orbitals, made orthogonal by Löwdin's method, and our own script averages over energy, so counts and shares are approximate.", "A shell's centre is the mean energy of the middle 80% of its filled states, over all its element's atoms, and its marks are the means around their 10% and 90% points. Its count includes its share of the bonds, so a formally empty shell has one too.", "In our tests against measurement (in arXiv:1505.05245 and arXiv:2007.11150), r²SCAN put the d states of Zn and Cd 1.6 to 3.2 eV too high.", "Energies are from the Fermi level, and states are counted down to −17 eV. A shell may have gaps between its marks, so its centre is a mean and needn't be a level. Weight in a distant band can pull a mark far out, and the centre too.", "Densities of states are of both spins, and are converged to about 5%, except beside narrow peaks and in dips. Those at the Fermi level are averaged over about 0.1 eV, so beside a steep edge they take in its tail.", "The rest of the states lies in shells that aren't named, such as most elements' outer s, or in no orbital, as between the atoms. Most metals' empty p shells aren't projected on, so their neighbours' counts and shares take in part of that weight.", "The empty d shell of Sr is projected on for the shares, and not for the counts.", "The d shell of Sr is wide enough to take in part of the neighbours' states, so its weight at the Fermi level can be too high.", "These states are calculated without spin–orbit coupling, which would split Sn 5p."], "values": {"filled_shells": {"Zn 3d": {"electrons_per_atom": 10.0, "centre_eV": -7.76, "lower_mark_eV": -8.0, "upper_mark_eV": -7.5}, "Sn 5s": {"electrons_per_atom": 1.7, "centre_eV": -7.55, "lower_mark_eV": -9.1, "upper_mark_eV": -4.0}, "Sn 5p": {"electrons_per_atom": 3.8, "centre_eV": -2.27, "lower_mark_eV": -5.1, "upper_mark_eV": -0.9}}, "states_at_the_fermi_level_per_eV_per_atom": 0.096, "mean_states_per_eV_per_atom_in_ranges_from_the_fermi_level": {"−1.5 to 0 eV": 0.38, "−0.3 to 0 eV": 0.087, "0 to 0.3 eV": 0.27, "0 to 1.5 eV": 0.57}, "shares_at_the_fermi_level_percent": {"Sr 4d": 35, "Sn 5p": 34, "Sn 5s": 5, "the rest": 26}, "states_at_the_fermi_level_per_eV_per_atom_of_its_element": {"Sr 4d": 0.083, "Zn 3d": 0.002, "Sn 5s": 0.012, "Sn 5p": 0.08}}, "structure": {"cell": {"a": 11.647, "b": 4.973, "c": 11.702, "beta": 118.71}, "sites": [["Sr", "4i", 0.0128, 0, 0.3334], ["Sr", "4i", 0.1837, 0, 0.1056], ["Zn", "4i", 0.2816, 0, 0.6473], ["Sn", "4i", 0.354, 0, 0.4428], ["Sn", "4i", 0.4854, 0, 0.1205]], "relaxed_in": "r²SCAN", "starting_structure": "a calculated one from the Alexandria database"}, "ground_state": {"method": "r²SCAN", "program": "our DFT code", "energy_above_hull_meV_per_atom": 41, "magnetic_order": "none"}, "notes_on_the_results": {"notes": ["Within 1.5 eV of the Fermi level the density of states, per eV and atom and averaged over about 0.1 eV, is highest (0.88) at +0.60 eV. Within 1.5 eV of the Fermi level it is lowest (0.079) at −0.10 eV."]}, "run_times": {"this_property": ["Our DFT code, r²SCAN single point with density of states, 2 runs (10 atoms, 8×8×8 k-mesh, 15×15×15 k-mesh for the density of states): 1.9 to 2.7 min each on 16 vCPUs (AMD EPYC).", "Of these, the runs added for the analysis of the shells (methods run: r²SCAN) used 31 vCPU-minutes.", "Of these, the runs added for the analysis of the Fermi level (methods run: r²SCAN) used 43 vCPU-minutes.", "A calculation may also rest on runs that weren't added for it."]}}